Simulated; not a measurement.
{"formula": "YSc2Ru2", "space_group": "P4/mbm", "property": "plasma frequency and Fermi velocity", "method": {"name": "r²SCAN", "program": "The DFT code and BoltzTraP2 26.3.1", "known_error": "In our tests on 28 metals, its plasma frequencies missed the measured ones by 13% in the median and were mostly too high, most of all in the magnets Fe and FeSn, at 1.7 and 2.6 times the measured."}, "notes": ["BoltzTraP2 interpolated the bands from 714 irreducible k-points. The sums over the Fermi surface are at 300 K, without spin–orbit coupling. The plasma frequency is Drude's, unscreened. All electrons are taken to have one mean free path λ, which isn't calculated. Correlations that make electrons heavier are left out."], "values": {"plasma_frequency_eV": 3.42, "rms_fermi_velocity_1e5_m_per_s": 4.48, "resistivity_times_mean_free_path_1e-16_ohm_m2": 19.5, "lowest_plasma_frequency_eV": 3.11, "highest_plasma_frequency_eV": 3.98, "resistivity_times_mean_free_path_along_best_axis_1e-16_ohm_m2": 15.0, "resistivity_times_mean_free_path_along_worst_axis_1e-16_ohm_m2": 22.9}, "structure": {"cell": {"a": 7.656, "c": 3.297}, "sites": [["Y", "2a", 0, 0, 0], ["Sc", "4h", 0.1418, 0.6418, 0.5], ["Ru", "4g", 0.345, 0.845, 0]], "relaxed_in": "r²SCAN", "starting_structure": "a calculated one from the Alexandria database"}, "ground_state": {"method": "r²SCAN", "program": "dft", "energy_above_hull_meV_per_atom": 112, "magnetic_order": "none"}, "notes_on_the_results": {"notes": ["The plasma frequency is 3.11 eV in the ab plane and 3.98 along c, with a root mean square of 3.42. On their own k-mesh, these sums have 0.43 states per eV and atom at the Fermi level.", "The resistivity times λ is 22.9 × 10⁻¹⁶ Ω m² in the ab plane and 15.0 along c, with a harmonic mean of 19.5."]}, "run_times": {"this_property": ["r²SCAN single point with band energies (10 atoms, 216 k-points, bands at 54 k-points): 22 s on 4 vCPUs (Intel Xeon).", "r²SCAN single point with band energies, 6 runs (10 atoms, 216 k-points): from 9 s (bands at 280 k-points) to 20 s (bands at 714 k-points) on 16 vCPUs (AMD EPYC), summing to 92 s.", "BoltzTraP2, band interpolation and Boltzmann transport, 4 runs (10 atoms, 6 bands): from 4 s (54 irreducible k-points) to 6 s (714 irreducible k-points) on 4 vCPUs (AMD EPYC), summing to 19 s.", "Together these used 27 vCPU-minutes."]}}